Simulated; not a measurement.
{"formula": "LaMg2NbN4", "space_group": "Pmn2_1", "property": "band gap under pressure", "method": {"name": "r²SCAN, from cells of slightly less and more volume with the shape and atoms relaxed, at 0 K", "program": "dft", "known_error": "In our tests of r²SCAN on nine mostly stiff crystals without moments, the gap's dE/d ln V was on average 1.0 eV from the measured one and its dE/dP 7 meV per GPa, though a soft crystal's error per GPa can be many times that."}, "notes": ["The remaining notes are on the crystal's structure and ground state.", "The gap in r²SCAN is typically 20 to 30% too narrow, by our tests."], "structure": {"cell": {"a": 7.4, "b": 5.938, "c": 5.465}, "sites": [["La", "2a", 0, 0.1776, 0], ["Mg", "4b", 0.2493, 0.3316, 0.4846], ["Nb", "2a", 0, 0.8056, 0.4797], ["N", "2a", 0, 0.1352, 0.5322], ["N", "2a", 0, 0.786, 0.1245], ["N", "4b", 0.2162, 0.6608, 0.6055]], "relaxed_in": "r²SCAN", "starting_structure": "a calculated one from the Alexandria database"}, "values": {"gap_slope_with_pressure_meV_per_GPa": 11.4, "gap_slope_with_log_volume_eV": -1.24, "least_direct_gap_slope_with_log_volume_eV": -1.32, "hydrostatic_bulk_modulus_GPa": 109}, "ground_state": {"method": "r²SCAN", "program": "dft", "energy_above_hull_meV_per_atom": 10, "band_gap_eV": 2.84, "magnetic_order": "none"}, "notes_on_the_results": {"notes": ["With 2% less and more volume (steps of 0.02 in ln V), and the shape and atoms relaxed, the pressure changes by +2.23 and −2.14 GPa, which is a bulk modulus of 109 GPa. Each 1% of volume changes a by 0.01%, b by 0.61% and c by 0.38%.", "The r²SCAN gap changes by +25 meV when squeezed and by −25 meV when stretched, so dE/d ln V is −1.24 eV and dE/dP is 11.4 meV per GPa.", "The least direct gap changes by +23 meV when squeezed and by −30 meV when stretched, so its dE/d ln V is −1.32 eV and its dE/dP is 12.1 meV per GPa."]}, "run_times": {"this_property": ["r²SCAN relaxation in a fixed cell, 8 runs (16 atoms, 160 k-points): from 12 s (2 steps) to 22 s (5 steps) on 16 vCPUs (AMD EPYC), summing to 2.2 min.", "r²SCAN single point with band energies, 3 runs (16 atoms): from 22 s (36 k-points, bands at 47 k-points) to 27 s (54 k-points, bands at 40 k-points) on 4 vCPUs (AMD EPYC), summing to 74 s.", "Together these used 41 vCPU-minutes."]}}